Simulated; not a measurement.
{"formula": "InGa2CrS6", "space_group": "C2/c", "property": "magnetic ground state among collinear orders", "method": {"name": "r²SCAN", "program": "dft", "known_error": "On insulators without a U in our tests, it told rightly whether a magnet has a net moment or is an antiferromagnet in 124 of 135, missed measured ordered moments by 0.4 μB on average, and gave an order to 9 of 22 that really have none. Its competing phases and elements may have used any of our builds. Put on one zero, their energies agreed within 0.13 meV per atom in nine of ten, but about one magnetic run in fifty ended in another state."}, "notes": ["The moments are spins alone, and a site's is that within a sphere whose radius is about 0.4 of its atom's shortest bond.", "A label such as S1 counts that element's sites, in the structure's order."], "caution": "Some of these results are doubtful; see the notes after them.", "structure": {"cell": {"a": 11.912, "b": 10.943, "c": 6.369, "beta": 101.62}, "sites": [["In", "4e", 0, 0.2309, 0.25], ["Ga", "8f", 0.191, 0.0947, 0.8001], ["Cr", "4e", 0, 0.5887, 0.25], ["S", "8f", 0.1086, 0.4201, 0.1161], ["S", "8f", 0.1262, 0.2677, 0.6232], ["S", "8f", 0.132, 0.0765, 0.1128]], "relaxed_in": "r²SCAN", "starting_structure": "a calculated one from the Alexandria database"}, "values": {"magnetic_order": "antiferromagnetic", "kind_of_order_is_decided_in_this_method": true, "net_moment_μB_per_formula_unit": 0.0, "site_moments_μB": {"Cr": [2.77, -2.77], "S1": [0.05, -0.05]}, "list_of_orders": [{"order": "the ground state's order (spins opposed in none of the Cr–Cr pairs at 3.73 Å and half at 7.10 Å)", "energy_meV_per_magnetic_atom": -0.8}, {"order": "spins opposed in none of the Cr–Cr pairs at 3.73 Å and all at 7.10 Å", "energy_meV_per_magnetic_atom": -0.7}, {"order": "parallel spins", "energy_meV_per_magnetic_atom": 0}, {"order": "spins opposed in 1/4 of the Cr–Cr pairs at 3.73 Å and 3/4 at 7.10 Å", "energy_meV_per_magnetic_atom": 1.7}, {"order": "spins opposed in all of the Cr–Cr pairs at 3.73 Å and all at 7.10 Å", "energy_meV_per_magnetic_atom": 19.2}]}, "ground_state": {"method": "r²SCAN", "program": "dft", "energy_above_hull_meV_per_atom": 48}, "notes_on_the_results": {"notes": ["By their coarse meshes of k-points, the list's energies can be several meV off.", "Spins are parallel out to 6.37 Å, and opposed in half of the Cr–Cr pairs at 7.10 Å and in half at 8.09 Å. The spins form (110) layers 1.4 to 6.6 Å apart, two up and two down.", "This is the lowest state found from 11 collinear starts. The list's distances and energies, per Cr, are from rougher runs with fewer k-points, on the structure relaxed from parallel spins. With the full k-points, and relaxed only where that promised a gain, this state lies 0.7 meV per Cr below parallel spins. Relaxing this order promised next to no gain, so its structure is the one to which the parallel start relaxed. The list leaves out further states, from +4.1 up.", "Without a U, the gap in r²SCAN of a compound with moments on an open d shell can be several times too narrow."]}}